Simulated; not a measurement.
{"formula": "AlMoO4", "space_group": "Cmmm", "property": "magnetic ordering temperature, exchange couplings and magnons", "method": {"name": "r²SCAN linear response, with a classical Monte Carlo", "program": "The DFT code and UppASD 6.0.2", "known_error": "On insulators it came within a fifth of the measured ordering temperature for 10 of 16 in our first test, but within a quarter for only 3 of 11 in a second, where it gave 0.5 to 5 times the measured one."}, "notes": ["These values belong to the calculated collinear order, which may well not be the real one, and another order would have others.", "The spins are turned slightly, with all the electrons free to relax, and the energy is mapped on E = −Σ J e·e over pairs of unit vectors, so a positive J favours parallel spins.", "The response is on a k-mesh of 216 points, with 132 empty bands and a smearing of 0.05 eV.", "The response leaves out the U with which the crystal was relaxed.", "The model leaves out anisotropy, which can hold a collinear order against a small gain.", "The Curie–Weiss temperature is much rougher than an ordering temperature, and can have the wrong sign where couplings compete.", "A coupling's neighbours are the number of such pairs that an atom of its first site has, on average.", "With the same couplings, quantum spins S would have mean-field and Curie–Weiss temperatures (S + 1)/S times as large as these classical ones.", "The remaining notes are on the crystal's structure and ground state.", "The gap in r²SCAN+U may be too narrow, but a U on Mo or W can also open a gap in a crystal that is really a metal.", "r²SCAN+U can choose the wrong magnetic order, or give one to a crystal that really has none.", "A U can give moments to a compound with one d electron that really has none, as it does the metal SrVO₃, and VO₂, whose ions really pair."], "caution": "Some of these results are doubtful; see the notes after them.", "structure": {"cell": {"a": 6.29, "b": 6.439, "c": 2.964}, "sites": [["Al", "2a", 0, 0, 0], ["Mo", "2c", 0.5, 0, 0.5], ["O", "4h", 0.1978, 0, 0.5], ["O", "4i", 0, 0.2914, 0]], "relaxed_in": "r²SCAN+U (U = 2.7 eV on Mo)", "starting_structure": "a calculated one from the Alexandria database"}, "values": {"neel_temperature_K": null, "mean_field_temperature_K": 419, "curie_weiss_temperature_K": -331, "model_keeps_the_order": false, "magnon_bandwidth_meV": null, "mean_spins_with_what_they_induce_μB": {"Mo": 0.64}, "chief_couplings": [{"pair": "Mo–Mo", "distance_Å": 2.96, "neighbours": 2, "spins": "opposed", "J_meV": -49.2}, {"pair": "Mo–Mo", "distance_Å": 4.5, "neighbours": 4, "spins": "parallel", "J_meV": 0.38}, {"pair": "Mo–Mo", "distance_Å": 5.39, "neighbours": 8, "spins": "opposed", "J_meV": 0.29}, {"pair": "Mo–Mo", "distance_Å": 5.93, "neighbours": 2, "spins": "parallel", "J_meV": 4.5}]}, "ground_state": {"method": "r²SCAN+U", "program": "dft", "energy_above_hull_meV_per_atom": 23, "magnetic_order": "antiferromagnetic"}, "notes_on_the_results": {"notes": ["In this calculation it is an insulator.", "All of one atom's couplings add up to: Mo +108 meV. In such a sum each counts as positive where it favours this order. The model fades them out between 7 and 14 Å, and each sum is of the faded ones, though the chief couplings are given whole. In the model, parallel spins lie 97 meV per spin above this order, with the structure held.", "Cooled in UppASD, the model ends in another collinear order, 0.33 meV per spin below this order. That gain is 0.6% of the cooled state's energy. In that state the Mo–Mo pairs at 4.50 Å that are parallel in this order have a mean cosine of −1.00, and the Mo–Mo pairs at 5.39 Å that are opposed in this order have a mean cosine of +1.00.", "In a classical Monte Carlo (UppASD) the cooled state orders at 58 K, against 419 K in mean field. Since that state isn't the collinear order that was calculated, only the mean-field figure, which is nearly the same for both, is given as a value. Its couplings of over a twentieth of the strongest join the spins only into chains. The Monte Carlo's figure then rests on what little holds the order together, and on the shape of the sample that was simulated, so it isn't given as a value. Whether and where the real crystal orders would also depend on quantum fluctuations and on the anisotropy, which is left out.", "The remaining notes are on the crystal's structure and ground state.", "A U works against bonds between atoms of Mo or W, and favours moments in their place: in our tests with r²SCAN, it removed the pairs of MoO₂'s measured structure, and took the real La₂Mo₂O₇ from 9 to 67 meV per atom above the hull. Here such atoms have moments and lie near enough to bond, so those moments, the structure and any gap may be false, and the crystal may seem more stable than it is."]}, "run_times": {"this_property": ["r²SCAN single point (12 atoms, 144 k-points, spin-polarised, light settings): 16 s on 4 vCPUs (Intel Xeon).", "r²SCAN single point with exchange couplings (12 atoms, 216 k-points, spin-polarised): 2.7 min on 16 vCPUs (Intel Xeon).", "UppASD, classical Heisenberg Monte Carlo temperature scan with the model's ground state (2 spins and 192 couplings per cell, supercells of some thousands of spins): 23 s on 16 vCPUs (Intel Xeon).", "Together these used 50 vCPU-minutes."]}}